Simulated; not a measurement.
{"formula": "FeNi3", "space_group": "Pm-3m", "property": "surface energy and work function", "of": {"face": "(1 1 1)", "termination": "FeNi3, with FeNi3 at 2.03 Å beneath it as cut"}, "method": {"name": "r²SCAN on a slab", "program": "dft", "known_error": "In our r²SCAN tests on four faces of Fe and Ni, work functions were 0.25 to 1.0 eV too low, and Fe's mean surface energy matched measurement; other magnets' are untested."}, "notes": ["The slab was started in the crystal's magnetic order, and no other was tried at the face.", "The surface stress is rough: in our test on one face of a metal, it went from 0.8 to 1.9 N/m with the mesh and the thickness.", "The moments are sizes, for each element's outermost atoms, however deep those lie. Each is within a sphere whose radius is about 0.4 of its atom's shortest bond, so a change in that bond at the face changes the value by that alone.", "The cut breaks 28.1 Fe–Ni (2.48 Å) and 28.1 Ni–Ni (2.48 Å) bonds per nm², for the two new faces together.", "The slab is bare and stoichiometric. A learned potential (PET-OMat) chose its cut and starting positions, from which r²SCAN relaxed it. A reconstruction may have been missed, and no other thickness was tried.", "The remaining notes are on the crystal's structure and ground state.", "r²SCAN can give a metal moments that are too large, or that the real one lacks, and can choose the wrong order."], "values": {"surface_energy_J_per_m2": 2.26, "work_function_eV": 5.05, "tensile_surface_stress_averaged_over_directions_N_per_m": 2.2, "outer_atoms_move_out_from_slab_middle_A": {"Fe": -0.03, "Ni": -0.05}, "moment_within_spheres_of_topmost_atoms_μB": {"Fe": 3.23, "Ni": 0.83}, "their_moment_within_spheres_in_the_crystal_μB": {"Fe": 3.19, "Ni": 0.81}}, "structure": {"cell": {"a": 3.514}, "sites": [["Fe", "1a", 0, 0, 0], ["Ni", "3c", 0, 0.5, 0.5]], "relaxed_in": "r²SCAN", "starting_structure": "a measured one from the Crystallography Open Database", "slab": {"atoms": 24, "thickness_A": 12.2, "surface_cell": {"a": 4.97, "b": 4.97, "gamma": 60.0}}}, "ground_state": {"method": "r²SCAN", "program": "dft", "energy_above_hull_meV_per_atom": 0, "magnetic_order": "ferromagnetic"}, "run_times": {"this_property": ["The learned potential PET-OMat, first guess at the structure, which DFT may not use (4 atoms): 8 s on 4 vCPUs (Intel Xeon).", "The learned potential PET-OMat, screening and relaxations of candidate slabs, 3 runs (at most 96 atoms): from 22 s (1 face) to 78 s (8 faces) on 16 vCPUs, summing to 2.1 min.", "r²SCAN relaxation in a fixed cell, 4 runs (spin-polarised, cell with vacuum, 4 steps): from 76 s (24 atoms, 64 k-points) to 26 min (40 atoms, 48 k-points) on 16 vCPUs, summing to 38 min.", "r²SCAN single point, 5 runs (spin-polarised): from 76 s (12 atoms, 256 k-points, cell with vacuum) to 16 min (40 atoms, 88 k-points, cell with vacuum) on 16 vCPUs, summing to 31 min.", "r²SCAN single point, 3 runs (4 atoms, spin-polarised): from 2.0 min (4,864 k-points) to 2.9 min (4,752 k-points) on 4 vCPUs (Intel Xeon 6975P-C), summing to 7.6 min.", "Together these used 19 vCPU-hours.", "These runs were for 4 cuts of its faces together."]}}